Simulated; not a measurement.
{"formula": "ZrTiPdCu", "space_group": "P4mm", "property": "orbital make-up of the electronic states", "method": {"name": "r²SCAN, with Löwdin's projections of the states", "program": "our DFT code", "known_error": "In our tests on 61 crystals, our DFT code and VASP agreed within 0.05 eV on a centre and 1 point on a share nine times in ten, but another choice of orbitals often changes a share by 10 to 60% of itself, and typically moves a centre by 0.1 eV, or by 0.3 for an early metal's d and 0.7 for a metal's p."}, "notes": ["Our DFT code projects the states on free atoms' orbitals, made orthogonal by Löwdin's method, and our own script averages over energy, so counts and shares are approximate.", "A shell's centre is the mean energy of the middle 80% of its filled states, over all its element's atoms, and its marks are the means around their 10% and 90% points. Its count includes its share of the bonds, so a formally empty shell has one too.", "Energies are from the Fermi level, and states are counted down to −12 eV, or −17 for Zr 4d and Ti 3d. A shell may have gaps between its marks, so its centre is a mean and needn't be a level. Weight in a distant band can pull a mark far out, and the centre too.", "Densities of states are of both spins, and are converged to about 5%, except beside narrow peaks and in dips. Those at the Fermi level are averaged over about 0.1 eV, so beside a steep edge they take in its tail.", "The rest of the states lies in shells that aren't named, such as most elements' outer s, or in no orbital, as between the atoms. Most metals' empty p shells aren't projected on, so their neighbours' counts and shares take in part of that weight."], "structure": {"cell": {"a": 3.237, "c": 6.266}, "sites": [["Zr", "1a", 0, 0, 0], ["Ti", "1b", 0.5, 0.5, 0.3048], ["Pd", "1a", 0, 0, 0.5249], ["Cu", "1b", 0.5, 0.5, 0.7477]], "relaxed_in": "r²SCAN", "starting_structure": "a calculated one from the Alexandria database"}, "values": {"filled_shells": {"Zr 4d": {"electrons_per_atom": 3.2, "centre_eV": -1.64, "lower_mark_eV": -4.1, "upper_mark_eV": -0.5}, "Ti 3d": {"electrons_per_atom": 2.8, "centre_eV": -1.49, "lower_mark_eV": -4.1, "upper_mark_eV": -0.3}, "Pd 4d": {"electrons_per_atom": 9.3, "centre_eV": -3.55, "lower_mark_eV": -4.8, "upper_mark_eV": -1.8}, "Cu 3d": {"electrons_per_atom": 9.7, "centre_eV": -3.15, "lower_mark_eV": -4.2, "upper_mark_eV": -2.2}}, "states_at_the_fermi_level_per_eV_per_atom": 0.52, "mean_states_per_eV_per_atom_in_ranges_from_the_fermi_level": {"−1.5 to 0 eV": 0.93, "−0.3 to 0 eV": 0.5, "0 to 0.3 eV": 0.54, "0 to 1.5 eV": 0.77}, "shares_at_the_fermi_level_percent": {"Ti 3d": 39, "Zr 4d": 27, "Pd 4d": 5, "Cu 3d": 2, "the rest": 26}, "states_at_the_fermi_level_per_eV_per_atom_of_its_element": {"Zr 4d": 0.56, "Ti 3d": 0.81, "Pd 4d": 0.11, "Cu 3d": 0.045}}, "ground_state": {"method": "r²SCAN", "program": "our DFT code", "energy_above_hull_meV_per_atom": 49, "magnetic_order": "none"}, "notes_on_the_results": {"notes": ["Within 1.5 eV of the Fermi level the density of states, per eV and atom and averaged over about 0.1 eV, is highest (1.93) at −0.80 eV. It stays above half of that from −1.03 to −0.53 eV. Within 1.5 eV of the Fermi level it is lowest (0.49) at −0.15 eV."]}, "run_times": {"this_property": ["Our DFT code, r²SCAN single point with density of states (4 atoms, 726 k-points, 4,400-point k-mesh for the density of states): 37 s on 4 vCPUs (AMD EPYC)."]}}